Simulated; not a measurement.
{"formula": "MoSe2", "space_group": "P6_3/mmc", "property": "the elastic constants, and the bulk, shear and Young's moduli", "method": {"name": "small strains, starting from the crystal as relaxed in r²SCAN+D3", "program": "our DFT code", "run_in": "r²SCAN+D3", "as_run": ["Our DFT code strained the relaxed crystal, in r²SCAN+D3."], "by_quantity": ["bulk modulus: r²SCAN+D3, Hill's mean"], "in_general": "The cell is strained slightly along each independent direction, its atoms are relaxed, and the elastic constants are read from the stresses, in the ground state's own method and magnetic order. The moduli are Hill's means for a dense polycrystal at 0 K. They say how a perfect crystal gives at first, and nothing of when it yields or breaks. Our DFT code, VASP or ABINIT gives the forces and stresses, and our own scripts fit the constants to them. Outside our DFT code they also relax the atoms, and they correct VASP's stress for its cutoff."}, "notes": ["Our DFT code strained the relaxed crystal, in r²SCAN+D3."], "caution": "Some of these results are doubtful; see the notes after them.", "values": {"bulk_modulus_in_GPa": 52, "shear_modulus_in_GPa": 36, "Young's_modulus_in_GPa": 88}, "structure": {"cell": {"a": 3.301, "c": 13.013}, "sites": [["Mo", "2c", "1/3", "2/3", 0.25], ["Se", "4f", "1/3", "2/3", 0.6228]], "relaxed_in": "r²SCAN+D3", "starting_structure": "a calculated one from the Materials Project"}, "notes_on_the_results": {"notes": ["Elastic constants in GPa (atoms relaxed under strains of about 1%, x along a and y in the plane of a and b): C₁₁ = 186, C₁₂ = 45.7, C₁₃ = 11.4, C₃₃ = 52.2, C₄₄ = 16.5.", "A polycrystal, by Hill's mean: bulk modulus 51.6 GPa, shear modulus 36.0 GPa, Young's modulus 87.6 GPa, Poisson's ratio 0.22. The crystal is so anisotropic that the mean is only a rough guide, since Reuss's and Voigt's bounds put the bulk modulus between 40.7 and 62.5 GPa and the shear modulus between 27.5 and 44.4 GPa."]}, "run_times": {"this_calculation": ["Our DFT code, r²SCAN+D3 relaxation in a fixed cell for the elastic constants, 3 runs (6 atoms, 588 k-points): from 11 s (1 step) to 1.8 min (4 steps) on 4 vCPUs, summing to 2.8 min.", "Our DFT code, r²SCAN+D3 relaxation in a fixed cell for the elastic constants, 2 runs (6 atoms, 588 k-points, 4 steps): 64 to 65 s each on 16 vCPUs (Intel Xeon).", "Our DFT code, r²SCAN+D3 single point for the elastic constants (6 atoms, 588 k-points): 16 s on 4 vCPUs (Intel Xeon).", "Together these used 47 vCPU-minutes."]}}